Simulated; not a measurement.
{"property": "capture of carriers at a defect's level", "host": "rock-salt MgO", "formula": "MgO", "space_group": "Fm-3m", "defect": "C on a site of O", "symbol": "C_O", "level": "(+4/+3)", "series": ["Capture at the levels of C_O in rock-salt MgO", "Capture at the (+4/+3) level of C_O in rock-salt MgO, alone and with a neighbouring defect", "Capture at the (+4/+3) level of defects on a site of O in rock-salt MgO", "Capture at the (+4/+3) level of C on an anion's site, in several hosts"], "method": "Every value is calculated by DFT, and not measured, in our plane-wave PAW DFT code. Each is under its method's name: the screened hybrid HSE06; DD-r²SCAN, which is r²SCAN with a share of 1/ε∞ = 0.333 of unscreened exact exchange; the middle-range hybrid HISS; or plain r²SCAN, whose gap is too narrow. The cell has 160 sites, on r²SCAN's lattice, with one mean-value k-point and smooth cutoffs centred on 510 eV (HSE06 and HISS) and 540 eV (DD-r²SCAN and r²SCAN). Each charge's start came from a search of many sites, shapes and spins in r²SCAN and HSE06. HSE06 relaxed those starts. To find two states that a downhill path joins, one charge's structure is then given the other charge and relaxed. Each method relaxed both states at those spins, and followed each along the line through the minima, with closed shells kept unpolarised. Lower electronic states were searched for at both minima's structures, and not at the other points. The points take a looser SCF tolerance than the default, which moved a test's energy by under 0.2 meV. Where the carrier leaves its orbital on the defect, the difference of the two curves is extended as a straight line. Levels have Kumagai and Oba's correction (Phys. Rev. B 89, 195205), and count from that method's own band edges. The ions beyond the cell are added, as a second vibration that a point charge displaces, to the relaxation energies, Huang–Rhys factors, light, barriers and cross-sections. Cross-sections follow Alkauskas, Yan and Van de Walle (Phys. Rev. B 90, 075202), on each method's anharmonic curves. All take HSE06's electron–phonon coupling with the bands within 26 meV of the edge, uncorrected for the cell's charge, and a point charge's Sommerfeld factor at HSE06's harmonic mean mass. That analysis is by our own code. There is no spin–orbit coupling, dispersion term, vibrational entropy or narrowing of the gap by vibrations.", "lab_check": {"result": "This kind missed most of the marks that were set before it was compared with measurements. Only its levels passed. The figures are HSE06's, mostly for Si, Ge and GaN, and no gate oxide or silicon nitride was checked.", "levels": "Passed in HSE06 and DD-r²SCAN, and missed in the other two. 55 of 57 were found, and missed by 0.13 eV on average (10% of the gap), and by up to 0.67. DD-r²SCAN's missed by 0.13, HISS's by 0.18 and r²SCAN's by 0.28. Differences within a host missed by 0.14 eV, which is 90% of their mean size, though those over 0.2 eV had the right sign in 93% of pairs. The only three in oxides (Ga₂O₃ and ZnO) were all about 0.4 eV too shallow (34 to 71% of their depth). HSE06's gaps of GaN and AlN are 8% too narrow, and the other hybrids' 5 to 16% too wide. Oxides' gaps may be further off.", "relaxation_energies": "Missed. 20 were too large by 0.17 eV on average (53% of the measured mean), as an offset and not a factor, and the other hybrids' were larger still. In GaN about 0.07 eV of that comes from how the measured ones are defined. Changes within a host were good to 28%, and those over 0.1 eV had the right sign in 96% of pairs. Ten phonon energies were 37% too low, largely as they leave out the ions beyond the cell.", "light": "Missed. All 16 energies were too low, by 0.45 eV on average (17%; DD-r²SCAN's missed by 12% and HISS's by 11%) and by up to 1.3 in ZnO, though changes over 0.2 eV within a host all had the right sign. Ten widths in GaN were within 11% on average, but their order was unreliable.", "cross_sections": "Missed badly. 30 of 44 got a value. The 16 that release under three times their relaxation energy were off by a median factor of 10, and by up to 10⁵. The other 14 were off by a median factor of about 6,000, and by up to 10¹⁰ or more, nearly all too low, as were all 7 at attractive centres.", "barriers": "Missed. The cross-sections' own had a value for only 11, which missed by 0.02 eV on average, or as much as their size. Of the 16 classical barriers on the curves, 8 were under 0.1 eV, and the rest were 0.12 to 2.3 eV. So a high barrier or a small cross-section here doesn't show that the real capture is slow."}, "known_error": "A random sample, of 69 levels of 25 defects, was repeated in HSE06 in a cell about twice as large, at one k-point. In gaps over 2 eV the levels moved by 0.3% of the gap on average, the relaxation energies by 1.5% of their mean and the barriers by 5% of theirs. In narrower gaps those were 1.3%, 7% and 27%, the last mostly in a few cases. Cross-sections typically moved under twofold, but at worst by over 10⁵ (in Ge). By the later, fuller set of those repeats, about one in nine distances between the minima, and one in seven Huang–Rhys factors, moved by 10% or more. Searching 26 crossings in all coordinates changed their barriers by about 20% of their mean, and lowered 5 by over 0.1 eV. In a small cell, VASP's HSE06 repeated 172 sums of the two relaxation energies to 0.3% of their mean in the wider gaps, and to 0.5% in the narrower. In one more it ended in another electronic state, and was 55% higher. A barrier that rests on an extended curve is rough. Searching 47 defects again, with three times the random moves, found a state that was over 0.1 eV lower at 5 of their 154 stable charges (3%), all in oxides.", "definitions": "Q is the mass-weighted distance along the straight line from the higher charge's minimum (x = 0) to the lower's (x = 1). A charge's relaxation energy is its energy at the other's structure above its own minimum. Its phonon energy is from the cell's curvature along Q about that minimum, and its Huang–Rhys factor counts the phonons in its relaxation. A barrier on the curves is the least classical energy at which the two states meet, with the carrier at its band's edge. Tunnelling or a crossing off the line can make a real activation energy far lower, and a repulsive centre's field adds to it. Marcus's is (released − λ)²/4λ, for the mean relaxation energy λ, where the two are within twofold. A capture is inverted if it releases more than the final charge's relaxation energy. Light's energies are vertical ones, between the level and that band's edge. They're given where they lie in the gap and both charges keep the carrier on the defect, and don't show that it glows. A width is at half height, for a Gaussian. It takes one vibration along the line for all those in the cell, and so is narrower than they would give wherever soft and stiff ones both take part. A cross-section is for direct capture by many phonons alone, into one final structure, and is the coefficient over √(3kT/m), with the density-of-states mass. It leaves out capture through excited or hydrogen-like states, other vibrations, Auger capture and light, so a real one can be far larger. The carrier is taken to be in its band, though many oxides trap holes by themselves. A host's atom between the sites, with an empty site beside it, has sometimes just swung aside by about 1 Å, with its bonds whole. A small v is a vacancy.", "notes_with_values_in_HSE06_unless_they_name_another_method": ["Some of these results are doubtful; see the notes after them."], "band_gap_eV": {"HSE06": 6.54, "DD-r²SCAN": 8.62, "HISS": 7.81, "r²SCAN": 5.69}, "level_above_valence_band_eV": {"HSE06": 2.21, "DD-r²SCAN": 3.14, "HISS": 2.77, "r²SCAN": 1.2}, "distance_between_the_minima_u½Å": {"HSE06": 4.25, "DD-r²SCAN": 4.24, "HISS": 4.27, "r²SCAN": 4.15}, "longest_move_of_an_atom_Å": {"HSE06": 0.53, "DD-r²SCAN": 0.53, "HISS": 0.53, "r²SCAN": 0.52}, "part_of_each_relaxation_energy_from_ions_beyond_the_cell_eV": 0.42, "states": [{"charge": 4, "net_spin_μB": 0, "structure_in_HSE06": "One C lies between the sites, with 3 O at 1.45 Å and 4 Mg at 2.14 to 2.23 Å. A 6-fold site of O is empty, 1.77 Å from the C.", "relaxation_energy_eV": {"HSE06": 2.24, "DD-r²SCAN": 2.37, "HISS": 2.43, "r²SCAN": 2.01}, "phonon_energy_meV": {"HSE06": 73, "DD-r²SCAN": 75, "HISS": 78, "r²SCAN": 66}, "Huang_Rhys_factor": {"HSE06": 30.0, "DD-r²SCAN": 31.0, "HISS": 31.0, "r²SCAN": 29.0}}, {"charge": 3, "net_spin_μB": 1, "structure_in_HSE06": "One C lies between the sites, with 2 O at 1.43 Å and 4 Mg at 1.97 to 2.40 Å. A 6-fold site of O is empty, 1.52 Å from the C.", "relaxation_energy_eV": {"HSE06": 2.73, "DD-r²SCAN": 3.04, "HISS": 3.01, "r²SCAN": 2.89}, "phonon_energy_meV": {"HSE06": 49, "DD-r²SCAN": 51, "HISS": 50, "r²SCAN": 48}, "Huang_Rhys_factor": {"HSE06": 52.0, "DD-r²SCAN": 56.0, "HISS": 56.0, "r²SCAN": 56.0}}], "electron_capture": {"reaction": "C_O(+4) + e⁻ → C_O(+3)", "centre": "attractive", "energy_released_eV": {"HSE06": 4.33, "DD-r²SCAN": 5.48, "HISS": 5.04, "r²SCAN": 4.49}, "barrier_rests_on_an_extended_curve_in": "HSE06, DD-r²SCAN, HISS and r²SCAN", "barrier_on_the_curves_eV": {"HSE06": 0.0, "DD-r²SCAN": "0.0 to 0.5, by where the extension begins", "HISS": "0.0 to 0.3, by where the extension begins", "r²SCAN": "0.0 to 0.1, by where the extension begins"}, "Marcus's_barrier_eV": {"HSE06": 0.34, "DD-r²SCAN": 0.71, "HISS": 0.5, "r²SCAN": 0.42}, "emitted_light_eV": {"HSE06": 1.6, "DD-r²SCAN": 2.44, "HISS": 2.03, "r²SCAN": 1.59}, "absorbed_light_that_frees_the_carrier_eV": {"DD-r²SCAN": 7.85, "HISS": 7.47}, "doubts_on_the_cross_section": "A value over 1.2e-13 cm² passes what s-wave scattering allows at 300 K, so it only shows that the capture is very fast.", "direct_multiphonon_cross_section_at_300_K_cm²": {"HSE06": 3e-12}, "in_HSE06": {"coupling_eV_per_u½Å": 0.081, "coupling_taken_at": "C_O(+3)", "Sommerfeld_factor_at_300_K": 40.0, "coefficient_at_300_K_cm³_per_s": 5.9e-05, "cross_section_cm²": {"150 K": 6.4e-12, "450 K": 1.8e-12}, "its_activation_energy_near_300_K_eV": -0.03}}, "hole_capture": {"reaction": "C_O(+3) + h⁺ → C_O(+4)", "centre": "repulsive", "energy_released_eV": {"HSE06": 2.21, "DD-r²SCAN": 3.14, "HISS": 2.77, "r²SCAN": 1.2}, "barrier_on_the_curves_eV": {"HSE06": 0.0, "HISS": 0.03}, "Marcus's_barrier_eV": {"HSE06": 0.01, "DD-r²SCAN": 0.02, "HISS": 0.0, "r²SCAN": 0.16}, "emitted_light_eV": {"DD-r²SCAN": 0.77, "HISS": 0.34}, "its_width_at_0_K_eV": {"DD-r²SCAN": 0.6}, "absorbed_light_that_frees_the_carrier_eV": {"HSE06": 4.94, "DD-r²SCAN": 6.18, "HISS": 5.78, "r²SCAN": 4.1}, "no_cross_section": "No usable electron–phonon coupling was obtained."}, "agreement_between_methods": {"the_level_lies": {"in the gap's lower half": "HSE06, DD-r²SCAN, HISS and r²SCAN"}, "the_electron's_capture_is": {"inverted": "HSE06, DD-r²SCAN, HISS and r²SCAN"}, "the_hole's_capture_is": {"not inverted": "HSE06 and r²SCAN", "inverted": "DD-r²SCAN and HISS"}, "range_of_λ_among_the_hybrids_as_percent_of_its_mean": 9}, "atoms_in_HSE06": {"orbital_that_takes_the_carrier": "By Löwdin's projections at x = 0.4 and one k-point, which can make like atoms differ, it has 50% on C1 (mostly p), 20% on O2 (mostly p), 6% on O1 (mostly p) and 6% on O3 (mostly p), and 1% on the half of the atoms that is furthest from the defect.", "bonds_and_near_distances_that_change_most_Å_from_+4_to_+3": ["O2–C1 1.446 → 2.484", "O2–Mg10 2.461 → 2.069", "O2–Mg9 2.457 → 2.070", "Mg8–O2 2.471 → 2.090", "Mg2–C1 2.144 → 1.966", "Mg4–C1 2.228 → 2.403"], "columns": "atom | place at x = 0, in Å from the defect's middle | move to x = 1, in Å | moments at x = 0 and 1, in μB | Bader charges likewise", "nearest_atoms": ["C1 | 0.51 0.51 0.51 | -0.35 -0.35 0.17 | 0.00 0.52 | 0.66 0.14", "O1 | -0.26 1.38 1.37 | -0.08 -0.09 0.02 | 0.00 0.12 | -1.41 -1.42", "O2 | 1.38 1.38 -0.26 | 0.30 0.30 -0.30 | 0.00 0.05 | -1.41 -1.70", "O3 | 1.37 -0.26 1.38 | -0.09 -0.08 0.02 | 0.00 0.12 | -1.41 -1.42", "Mg1 | 1.81 -0.70 -0.69 | -0.04 0.23 0.04 | 0.00 0.02 | 1.72 1.73", "Mg2 | -0.69 -0.70 1.81 | -0.19 -0.19 0.18 | 0.00 0.07 | 1.72 1.70", "Mg3 | -0.69 1.81 -0.69 | 0.22 -0.04 0.04 | 0.00 0.02 | 1.72 1.73", "Mg4 | 1.80 1.80 1.79 | -0.07 -0.07 -0.21 | 0.00 0.01 | 1.73 1.74", "Mg5 | -2.79 -0.52 -0.52 | 0.03 0.01 0.03 | 0.00 0.00 | 1.73 1.73", "Mg6 | -0.51 -0.52 -2.79 | 0.01 0.01 0.00 | 0.00 0.00 | 1.73 1.73", "Mg7 | -0.51 -2.80 -0.52 | 0.01 0.03 0.03 | 0.00 0.00 | 1.73 1.73", "Mg8 | 1.58 1.58 -2.72 | 0.05 0.05 0.07 | 0.00 0.00 | 1.74 1.74", "Mg9 | 3.81 1.59 -0.49 | -0.07 0.04 -0.04 | 0.00 0.00 | 1.74 1.74", "Mg10 | 1.59 3.82 -0.49 | 0.04 -0.07 -0.04 | 0.00 0.00 | 1.74 1.74"]}, "curves_in_HSE06": {"columns": "x | Q in u½Å | the cell's energy in eV above its own minimum, of C_O(+4) | of C_O(+3). Brackets mark a point that the curve leaves out, as one charge's electrons are changing their state there or before it, and a dash one that wasn't obtained.", "points": ["-0.34 | -1.44 | 2.662 | (5.223)", "-0.29 | -1.21 | 1.625 | (4.130)", "-0.18 | -0.78 | 0.506 | (2.924)", "0.00 | 0.00 | 0.000 | (2.312)", "0.20 | 0.85 | 0.218 | (2.403)", "0.40 | 1.70 | 0.557 | 1.753", "0.60 | 2.55 | 0.891 | 0.788", "0.80 | 3.40 | 1.281 | 0.200", "1.00 | 4.25 | 1.823 | 0.000", "1.17 | 4.96 | 2.454 | 0.147", "1.34 | 5.69 | 3.301 | 0.607", "1.51 | 6.42 | 4.401 | 1.407", "1.69 | 7.18 | 5.829 | 2.608"]}, "host_crystal": {"primitive_cell_Å": ["2.1019 -2.1019 0.0000", "-2.1019 0.0000 -2.1019", "2.1019 2.1019 0.0000"], "supercell_matrix": [[1, 4, 5], [-1, -2, 3], [3, -2, -1]], "nearest_image_Å": 12.6, "means_over_directions_in_r²SCAN": {"optical_permittivity": 3.01, "static_permittivity": 9.8, "mean_longitudinal_optical_phonon_meV": 89}, "masses_of_one_band_and_valley_in_HSE06": {"electron": {"density_of_states": 0.36, "harmonic_mean": 0.36}, "hole": {"density_of_states": 2.3, "harmonic_mean": 0.86}}}, "notes_on_the_results": {"notes_with_values_in_HSE06_unless_they_name_another_method": ["In C_O(+4), C has left its site.", "In C_O(+3), C has left its site.", "C_O(+3) is never the lowest charge (a negative U), by at least 0.41 eV: +4 and +1 are equal at 1.80 eV from the valence band's edge.", "In HSE06, DD-r²SCAN, HISS and r²SCAN the charge correction of C_O(+4) is large or fits poorly, so the level is less sure.", "In HSE06, DD-r²SCAN, HISS and r²SCAN the carrier changes its orbital on the defect between the minima. The curves keep to one orbital, so barriers beyond that change are less sure."]}, "run_times": ["HSE06 relaxation and search for lower electronic states in our DFT code, 3 runs (160 atoms): 17 to 23 s each on one H100.", "HSE06 in our DFT code: both charges' relaxations, the points of both curves, and the searches for lower electronic states (160 atoms): 151 s on one H100.", "HSE06 relaxation of the perfect supercell, and band edges in the primitive cell, in our DFT code (160 atoms): 14 s on one H200.", "HSE06 electron–phonon couplings with the band edges in our DFT code (160 atoms): 106 s on one H100.", "DD-r²SCAN in our DFT code: both charges' relaxations, the points of both curves, and the searches for lower electronic states (160 atoms): 213 s on one H100.", "DD-r²SCAN relaxation of the perfect supercell, and band edges in the primitive cell, in our DFT code (160 atoms): 20 s on one H200.", "HISS in our DFT code: both charges' relaxations, the points of both curves, and the searches for lower electronic states (160 atoms): 226 s on one H100.", "HISS relaxation of the perfect supercell, and band edges in the primitive cell, in our DFT code (160 atoms): 35 s on one H200.", "r²SCAN in our DFT code: both charges' relaxations, the points of both curves, and the searches for lower electronic states (160 atoms): 766 s on 32 vCPUs (AMD EPYC 9755).", "r²SCAN relaxation of the perfect supercell, and band edges in the primitive cell, in our DFT code (160 atoms): 13 s on 32 vCPUs (AMD EPYC)."]}